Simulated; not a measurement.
{"material": "amorphous Y₀.₈Mg₀.₂O₁.₄ on GaN", "family": "amorphous insulators on GaN and silicon carbide", "design": {"channel": "GaN", "host": "Y", "guest": "Mg", "share": 0.2, "nitrogen": 0}, "what": "one periodic stack of amorphous Y₀.₈Mg₀.₂O₁.₄ and GaN(0001), with two interfaces", "formula": "Ga120Mg9Y36H18N120O72", "method": "Quenched from the melt with the learned potential PET-MAD, and partly relaxed in r²SCAN with the channel's inner planes held. The barriers use this stack's line-up, HSE06 edges for the channel, and dielectric-dependent PBE0 edges for the vibrating glass. The channel is two mirrored halves, whose backs are capped with hydrogen and face each other across a gap.", "check_against_measurements": {"summary": "Barriers for holes were compared with 18 photoemission values from three groups, mostly of simple oxides on GaN. A change of insulator within one group's values was 0.63 eV off, against 1.03 eV for predicting no change, but among the metal oxides alone it was hardly better than predicting no change. Barriers for electrons failed the same check (1.6 eV off, no better than no change), and oxynitrides, the interface's own dipole and the other properties are unchecked.", "properties": {"barrier for holes": {"bar": "missed, with an error in a change of 0.63 eV, where 0.5 was allowed and predicting no change gives 1.03", "least_change_taken_as_resolved": "0.65 eV"}}, "failed": {"barrier for electrons": "an error in a change of 1.63 eV, against a bar of 0.50 and 1.60 for predicting no change"}}, "known_limit": "Against 12 measured cases on GaN and SiC, ten of this method's conduction edges were within about 0.8 eV, as often high as low. MgO's was about 3 eV too low, and that of an oxide of Al and Ti 1.5 eV too high. So a change in the barrier for electrons between insulators was no better than predicting none.", "caveats": ["By our own rule, a cell is partly crystallised if its cations' strongest Bragg peak is over half a perfect crystal's. Glassy ones have 0.15 to 0.4 of it, and some lie between.", "The hybrid's gaps of these glasses can miss those of real films by about 2 eV either way. Silica's is 9.9 eV against a measured 8.9 (Afanas'ev and Stesmans, 2000), and MgO's barriers on GaN are 2.3 eV for holes and 0.1 for electrons, against a measured 1.2 and 2.8 (Supardan and colleagues, 2019)."], "quench_ps": 13.8, "partly_crystallised": false, "strongest_bragg_peak_of_the_cations": 0.25, "barriers_ev": {"electrons": 1.484, "holes": 1.174}, "r2scan_gap_at_one_k_point_ev": 2.063, "largest_force_left_ev_angstrom": 0.118, "structure_from_learned_potential": {"lattice_angstrom": [[9.567, 5.524, 0.0], [-9.567, 5.524, 0.0], [0.0, 0.0, 47.554]], "sites_fractional": [["Ga", 0.0049, 0.5091, 0.5916], ["Ga", 0.167, 0.8345, 0.5895], ["Ga", 0.0085, 0.0032, 0.5915], ["Ga", 0.1712, 0.337, 0.5831], ["Ga", 0.3327, 0.6655, 0.5888], ["Ga", 0.3411, 0.1714, 0.5907], ["Ga", 0.5016, 0.4998, 0.5894], ["Ga", 0.6518, 0.8249, 0.5933], ["Ga", 0.4994, 0.0022, 0.5906], ["Ga", 0.675, 0.3425, 0.5918], ["Ga", 0.8337, 0.6739, 0.5914], ["Ga", 0.831, 0.1651, 0.5843], ["N", 0.1682, 0.6687, 0.5756], ["N", 0.3342, 0.0031, 0.5764], ["N", 0.171, 0.1695, 0.5766], ["N", 0.3358, 0.5004, 0.5745], ["N", 0.4989, 0.8353, 0.5762], ["N", 0.506, 0.3345, 0.5764], ["N", 0.6661, 0.6703, 0.5768], ["N", 0.8315, 0.9962, 0.5797], ["N", 0.6695, 0.1731, 0.5766], ["N", 0.8384, 0.5078, 0.577], ["N", 0.0009, 0.8373, 0.5763], ["N", 0.0005, 0.3352, 0.5777], ["Ga", 0.1669, 0.6673, 0.5353], ["Ga", 0.3333, 0.0, 0.5357], ["Ga", 0.1676, 0.165, 0.5349], ["Ga", 0.3358, 0.5019, 0.534], ["Ga", 0.5005, 0.8338, 0.5356], ["Ga", 0.501, 0.3334, 0.5357], ["Ga", 0.6671, 0.6675, 0.536], ["Ga", 0.8325, 0.9966, 0.536], ["Ga", 0.6647, 0.1677, 0.5351], ["Ga", 0.8336, 0.5014, 0.5362], ["Ga", 0.9999, 0.8327, 0.5357], ["Ga", 0.9999, 0.3354, 0.5344], ["N", 0.0, 0.5, 0.5219], ["N", 0.1667, 0.8333, 0.5219], ["N", 0.0, 0.0, 0.5219], ["N", 0.1667, 0.3333, 0.5219], ["N", 0.3333, 0.6667, 0.5219], ["N", 0.3333, 0.1667, 0.5219], ["N", 0.5, 0.5, 0.5219], ["N", 0.6667, 0.8333, 0.5219], ["N", 0.5, 0.0, 0.5219], ["N", 0.6667, 0.3333, 0.5219], ["N", 0.8333, 0.6667, 0.5219], ["N", 0.8333, 0.1667, 0.5219], ["Ga", 0.0, 0.5, 0.4808], ["Ga", 0.1667, 0.8333, 0.4808], ["Ga", 0.0, 0.0, 0.4808], ["Ga", 0.1667, 0.3333, 0.4808], ["Ga", 0.3333, 0.6667, 0.4808], ["Ga", 0.3333, 0.1667, 0.4808], ["Ga", 0.5, 0.5, 0.4808], ["Ga", 0.6667, 0.8333, 0.4808], ["Ga", 0.5, 0.0, 0.4808], ["Ga", 0.6667, 0.3333, 0.4808], ["Ga", 0.8333, 0.6667, 0.4808], ["Ga", 0.8333, 0.1667, 0.4808], ["N", 0.1667, 0.6667, 0.4673], ["N", 0.3333, 1.0, 0.4673], ["N", 0.1667, 0.1667, 0.4673], ["N", 0.3333, 0.5, 0.4673], ["N", 0.5, 0.8333, 0.4673], ["N", 0.5, 0.3333, 0.4673], ["N", 0.6667, 0.6667, 0.4673], ["N", 0.8333, 1.0, 0.4673], ["N", 0.6667, 0.1667, 0.4673], ["N", 0.8333, 0.5, 0.4673], ["N", 0.0, 0.8333, 0.4673], ["N", 1.0, 0.3333, 0.4673], ["Ga", 0.1667, 0.6667, 0.4262], ["Ga", 0.3333, 1.0, 0.4262], ["Ga", 0.1667, 0.1667, 0.4262], ["Ga", 0.3333, 0.5, 0.4262], ["Ga", 0.5, 0.8333, 0.4262], ["Ga", 0.5, 0.3333, 0.4262], ["Ga", 0.6667, 0.6667, 0.4262], ["Ga", 0.8333, 1.0, 0.4262], ["Ga", 0.6667, 0.1667, 0.4262], ["Ga", 0.8333, 0.5, 0.4262], ["Ga", 0.0, 0.8333, 0.4262], ["Ga", 1.0, 0.3333, 0.4262], ["N", 0.0, 0.5, 0.4127], ["N", 0.1667, 0.8333, 0.4127], ["N", 0.0, 0.0, 0.4127], ["N", 0.1667, 0.3333, 0.4127], ["N", 0.3333, 0.6667, 0.4127], ["N", 0.3333, 0.1667, 0.4127], ["N", 0.5, 0.5, 0.4127], ["N", 0.6667, 0.8333, 0.4127], ["N", 0.5, 0.0, 0.4127], ["N", 0.6667, 0.3333, 0.4127], ["N", 0.8333, 0.6667, 0.4127], ["N", 0.8333, 0.1667, 0.4127], ["Ga", 0.0, 0.5, 0.3716], ["Ga", 0.1667, 0.8333, 0.3716], ["Ga", 0.0, 0.0, 0.3716], ["Ga", 0.1667, 0.3333, 0.3716], ["Ga", 0.3333, 0.6667, 0.3716], ["Ga", 0.3333, 0.1667, 0.3716], ["Ga", 0.5, 0.5, 0.3716], ["Ga", 0.6667, 0.8333, 0.3716], ["Ga", 0.5, 0.0, 0.3716], ["Ga", 0.6667, 0.3333, 0.3716], ["Ga", 0.8333, 0.6667, 0.3716], ["Ga", 0.8333, 0.1667, 0.3716], ["N", 0.1667, 0.6667, 0.3581], ["N", 0.3333, 1.0, 0.3581], ["N", 0.1667, 0.1667, 0.3581], ["N", 0.3333, 0.5, 0.3581], ["N", 0.5, 0.8333, 0.3581], ["N", 0.5, 0.3333, 0.3581], ["N", 0.6667, 0.6667, 0.3581], ["N", 0.8333, 1.0, 0.3581], ["N", 0.6667, 0.1667, 0.3581], ["N", 0.8333, 0.5, 0.3581], ["N", 0.0, 0.8333, 0.3581], ["N", 1.0, 0.3333, 0.3581], ["H", 0.3333, 1.0, 0.3366], ["H", 0.1667, 0.1667, 0.3366], ["H", 0.3333, 0.5, 0.3366], ["H", 0.5, 0.8333, 0.3366], ["H", 0.6667, 0.6667, 0.3366], ["H", 0.6667, 0.1667, 0.3366], ["H", 0.8333, 0.5, 0.3366], ["H", 0.0, 0.8333, 0.3366], ["H", 1.0, 0.3333, 0.3366], ["Ga", 0.0018, 0.4973, 0.9995], ["Ga", 0.1688, 0.8285, 0.9986], ["Ga", 0.0024, 0.994, 0.9982], ["Ga", 0.1655, 0.3298, 0.0083], ["Ga", 0.3344, 0.6605, 0.0012], ["Ga", 0.335, 0.1694, 0.9998], ["Ga", 0.5079, 0.4965, 0.0004], ["Ga", 0.6675, 0.8282, 0.9993], ["Ga", 0.4999, 0.997, 0.9981], ["Ga", 0.665, 0.3308, 0.9988], ["Ga", 0.8383, 0.6679, 0.9998], ["Ga", 0.833, 0.1608, 0.9979], ["N", 0.1683, 0.6622, 0.0138], ["N", 0.3337, 0.999, 0.0123], ["N", 0.1645, 0.1618, 0.0139], ["N", 0.3367, 0.4946, 0.0142], ["N", 0.5001, 0.8306, 0.013], ["N", 0.502, 0.33, 0.0145], ["N", 0.67, 0.6655, 0.014], ["N", 0.8365, 0.997, 0.0124], ["N", 0.6678, 0.1632, 0.0122], ["N", 0.8344, 0.4972, 0.0127], ["N", 0.0058, 0.8332, 0.0136], ["N", 0.9972, 0.3283, 0.0139], ["Ga", 0.1666, 0.6665, 0.0545], ["Ga", 0.3336, 0.9994, 0.0537], ["Ga", 0.1662, 0.1634, 0.0554], ["Ga", 0.3359, 0.5013, 0.0557], ["Ga", 0.5008, 0.8341, 0.0541], ["Ga", 0.5007, 0.3328, 0.0548], ["Ga", 0.6678, 0.6672, 0.0545], ["Ga", 0.834, 0.9998, 0.0536], ["Ga", 0.6665, 0.1661, 0.0536], ["Ga", 0.8329, 0.4996, 0.0539], ["Ga", 0.0009, 0.8333, 0.0542], ["Ga", 0.9972, 0.3327, 0.0553], ["N", 0.0, 0.5, 0.0681], ["N", 0.1667, 0.8333, 0.0681], ["N", 0.0, 0.0, 0.0681], ["N", 0.1667, 0.3333, 0.0681], ["N", 0.3333, 0.6667, 0.0681], ["N", 0.3333, 0.1667, 0.0681], ["N", 0.5, 0.5, 0.0681], ["N", 0.6667, 0.8333, 0.0681], ["N", 0.5, 0.0, 0.0681], ["N", 0.6667, 0.3333, 0.0681], ["N", 0.8333, 0.6667, 0.0681], ["N", 0.8333, 0.1667, 0.0681], ["Ga", 0.0, 0.5, 0.1092], ["Ga", 0.1667, 0.8333, 0.1092], ["Ga", 0.0, 0.0, 0.1092], ["Ga", 0.1667, 0.3333, 0.1092], ["Ga", 0.3333, 0.6667, 0.1092], ["Ga", 0.3333, 0.1667, 0.1092], ["Ga", 0.5, 0.5, 0.1092], ["Ga", 0.6667, 0.8333, 0.1092], ["Ga", 0.5, 0.0, 0.1092], ["Ga", 0.6667, 0.3333, 0.1092], ["Ga", 0.8333, 0.6667, 0.1092], ["Ga", 0.8333, 0.1667, 0.1092], ["N", 0.1667, 0.6667, 0.1227], ["N", 0.3333, 1.0, 0.1227], ["N", 0.1667, 0.1667, 0.1227], ["N", 0.3333, 0.5, 0.1227], ["N", 0.5, 0.8333, 0.1227], ["N", 0.5, 0.3333, 0.1227], ["N", 0.6667, 0.6667, 0.1227], ["N", 0.8333, 1.0, 0.1227], ["N", 0.6667, 0.1667, 0.1227], ["N", 0.8333, 0.5, 0.1227], ["N", 0.0, 0.8333, 0.1227], ["N", 1.0, 0.3333, 0.1227], ["Ga", 0.1667, 0.6667, 0.1638], ["Ga", 0.3333, 1.0, 0.1638], ["Ga", 0.1667, 0.1667, 0.1638], ["Ga", 0.3333, 0.5, 0.1638], ["Ga", 0.5, 0.8333, 0.1638], ["Ga", 0.5, 0.3333, 0.1638], ["Ga", 0.6667, 0.6667, 0.1638], ["Ga", 0.8333, 1.0, 0.1638], ["Ga", 0.6667, 0.1667, 0.1638], ["Ga", 0.8333, 0.5, 0.1638], ["Ga", 0.0, 0.8333, 0.1638], ["Ga", 1.0, 0.3333, 0.1638], ["N", 0.0, 0.5, 0.1773], ["N", 0.1667, 0.8333, 0.1773], ["N", 0.0, 0.0, 0.1773], ["N", 0.1667, 0.3333, 0.1773], ["N", 0.3333, 0.6667, 0.1773], ["N", 0.3333, 0.1667, 0.1773], ["N", 0.5, 0.5, 0.1773], ["N", 0.6667, 0.8333, 0.1773], ["N", 0.5, 0.0, 0.1773], ["N", 0.6667, 0.3333, 0.1773], ["N", 0.8333, 0.6667, 0.1773], ["N", 0.8333, 0.1667, 0.1773], ["Ga", 0.0, 0.5, 0.2185], ["Ga", 0.1667, 0.8333, 0.2185], ["Ga", 0.0, 0.0, 0.2185], ["Ga", 0.1667, 0.3333, 0.2185], ["Ga", 0.3333, 0.6667, 0.2185], ["Ga", 0.3333, 0.1667, 0.2185], ["Ga", 0.5, 0.5, 0.2185], ["Ga", 0.6667, 0.8333, 0.2185], ["Ga", 0.5, 0.0, 0.2185], ["Ga", 0.6667, 0.3333, 0.2185], ["Ga", 0.8333, 0.6667, 0.2185], ["Ga", 0.8333, 0.1667, 0.2185], ["N", 0.1667, 0.6667, 0.2319], ["N", 0.3333, 1.0, 0.2319], ["N", 0.1667, 0.1667, 0.2319], ["N", 0.3333, 0.5, 0.2319], ["N", 0.5, 0.8333, 0.2319], ["N", 0.5, 0.3333, 0.2319], ["N", 0.6667, 0.6667, 0.2319], ["N", 0.8333, 1.0, 0.2319], ["N", 0.6667, 0.1667, 0.2319], ["N", 0.8333, 0.5, 0.2319], ["N", 0.0, 0.8333, 0.2319], ["N", 1.0, 0.3333, 0.2319], ["H", 0.3333, 1.0, 0.2534], ["H", 0.1667, 0.1667, 0.2534], ["H", 0.3333, 0.5, 0.2534], ["H", 0.5, 0.8333, 0.2534], ["H", 0.6667, 0.6667, 0.2534], ["H", 0.6667, 0.1667, 0.2534], ["H", 0.8333, 0.5, 0.2534], ["H", 0.0, 0.8333, 0.2534], ["H", 1.0, 0.3333, 0.2534], ["O", 0.7194, 0.3935, 0.7743], ["Y", 0.838, 0.1524, 0.7069], ["Y", 0.0243, 0.8174, 0.9312], ["Y", 0.6905, 0.5825, 0.9319], ["Y", 0.2161, 0.697, 0.6536], ["O", 0.3485, 0.1776, 0.6295], ["O", 0.5451, 0.4975, 0.8009], ["O", 0.8532, 0.6928, 0.962], ["Y", 0.7713, 0.6328, 0.7812], ["O", 0.7352, 0.9586, 0.8501], ["O", 0.4253, 0.7741, 0.7682], ["Y", 0.0025, 0.9292, 0.7264], ["O", 0.6308, 0.2329, 0.9052], ["O", 0.2153, 0.7053, 0.8276], ["Y", 0.9694, 0.5718, 0.7253], ["Mg", 0.3699, 0.5004, 0.9432], ["Y", 0.2828, 0.8079, 0.8711], ["O", 0.5631, 0.4601, 0.7408], ["O", 0.4834, 0.2238, 0.693], ["Y", 0.831, 0.3387, 0.9368], ["O", 0.2414, 0.3523, 0.9186], ["O", 0.0197, 0.9988, 0.9588], ["O", 0.52, 0.5028, 0.9626], ["O", 0.5063, 0.624, 0.9119], ["O", 0.3866, 0.181, 0.8054], ["Y", 0.5198, 0.3456, 0.6537], ["O", 0.1943, 0.0684, 0.7016], ["O", 0.3284, 0.632, 0.9626], ["O", 0.7957, 0.6974, 0.8301], ["O", 0.2418, 0.4128, 0.7248], ["O", 0.7053, 0.8036, 0.7857], ["Y", 0.2134, 0.7499, 0.7789], ["O", 0.3978, 0.7082, 0.6789], ["Y", 0.2365, 0.2559, 0.8178], ["O", 0.4868, 0.989, 0.9588], ["O", 0.4846, 0.4883, 0.6838], ["O", 0.9959, 0.6933, 0.7894], ["O", 0.2588, 0.4742, 0.7973], ["Y", 0.4848, 0.8114, 0.936], ["Y", 0.7787, 0.2827, 0.8043], ["Y", 0.6721, 0.7749, 0.8783], ["O", 0.0606, 0.0556, 0.8297], ["Y", 0.874, 0.5526, 0.654], ["Mg", 0.6164, 0.541, 0.8388], ["Mg", 0.4573, 0.6089, 0.6505], ["O", 0.8698, 0.7022, 0.7396], ["O", 0.1534, 0.5891, 0.7479], ["O", 0.1008, 0.8334, 0.8714], ["Y", 0.6559, 0.3068, 0.7278], ["O", 0.4496, 0.0048, 0.8636], ["O", 0.6522, 0.3238, 0.96], ["Y", 0.6731, 0.0948, 0.8752], ["Y", 0.1388, 0.0491, 0.8747], ["O", 0.3259, 0.6317, 0.6257], ["O", 0.2364, 0.0364, 0.9147], ["Y", 0.5514, 0.9343, 0.6633], ["O", 0.0333, 0.0169, 0.6299], ["O", 0.0189, 0.0999, 0.9037], ["O", 0.6221, 0.497, 0.8779], ["O", 0.886, 0.3428, 0.7295], ["Y", 0.8465, 0.997, 0.8129], ["Y", 0.4558, 0.1422, 0.936], ["Mg", 0.5167, 0.3383, 0.7782], ["Y", 0.3613, 0.638, 0.7224], ["O", 0.1609, 0.7982, 0.9605], ["O", 0.4383, 0.189, 0.7479], ["O", 0.1869, 0.2028, 0.7699], ["O", 0.6994, 0.3725, 0.6301], ["O", 0.8792, 0.8209, 0.6894], ["O", 0.4919, 0.623, 0.8481], ["Y", 0.9921, 0.7084, 0.8341], ["Y", 0.8375, 0.8882, 0.6508], ["O", 0.3391, 0.2367, 0.8593], ["O", 0.6143, 0.0671, 0.7183], ["O", 0.0201, 0.5227, 0.6295], ["O", 0.6251, 0.8053, 0.6327], ["O", 0.7196, 0.0735, 0.79], ["Y", 0.4749, 0.6526, 0.8023], ["Y", 0.3653, 0.3137, 0.7178], ["O", 0.6638, 0.8344, 0.961], ["O", 0.165, 0.8317, 0.6278], ["O", 0.9225, 0.4875, 0.8395], ["O", 0.6616, 0.2499, 0.8426], ["Mg", 0.4572, 0.1637, 0.8431], ["O", 0.8249, 0.7966, 0.91], ["Y", 0.8385, 0.9894, 0.9349], ["O", 0.7609, 0.478, 0.6957], ["Mg", 0.177, 0.1564, 0.9361], ["O", 0.281, 0.7188, 0.9105], ["O", 0.207, 0.911, 0.7512], ["O", 0.8344, 0.6968, 0.6298], ["Mg", 0.2757, 0.087, 0.7723], ["O", 0.0138, 0.4802, 0.9614], ["Y", 0.1077, 0.3508, 0.7617], ["Y", 0.6478, 0.9215, 0.7548], ["O", 0.8447, 0.1654, 0.959], ["O", 0.5875, 0.7509, 0.7244], ["O", 0.053, 0.6304, 0.6851], ["Y", 0.68, 0.629, 0.7097], ["O", 0.5211, 0.0165, 0.6275], ["O", 0.3326, 0.9167, 0.6758], ["O", 0.1816, 0.3674, 0.8592], ["O", 0.8901, 0.2922, 0.8921], ["Mg", 0.0657, 0.2898, 0.8944], ["Y", 0.2082, 0.0062, 0.6548], ["Y", 0.3887, 0.442, 0.8816], ["O", 0.8671, 0.5461, 0.9145], ["Mg", 0.1704, 0.6396, 0.9451], ["O", 0.7822, 0.0442, 0.668], ["Y", 0.7754, 0.4188, 0.8771], ["Y", 0.1104, 0.4691, 0.8314], ["O", 0.4878, 0.4852, 0.6267], ["Y", 0.3691, 0.017, 0.7157], ["O", 0.8862, 0.0393, 0.7362], ["O", 0.3309, 0.1994, 0.9624], ["O", 0.6506, 0.9318, 0.9051], ["O", 0.9832, 0.2912, 0.8036]]}, "structure_after_r2scan": {"lattice_angstrom": [[9.567, 5.524, 0.0], [-9.567, 5.524, 0.0], [0.0, 0.0, 47.554]], "sites_fractional": [["Ga", 0.0036, 0.5075, 0.5916], ["Ga", 0.1656, 0.8334, 0.5897], ["Ga", 0.008, 0.0025, 0.5916], ["Ga", 0.1715, 0.3369, 0.5836], ["Ga", 0.331, 0.6631, 0.589], ["Ga", 0.3401, 0.1701, 0.5908], ["Ga", 0.5014, 0.4982, 0.5895], ["Ga", 0.6496, 0.8223, 0.5931], ["Ga", 0.497, 0.9995, 0.591], ["Ga", 0.674, 0.341, 0.5917], ["Ga", 0.8326, 0.6732, 0.5908], ["Ga", 0.8309, 0.1644, 0.5845], ["N", 0.1672, 0.6679, 0.5757], ["N", 0.3327, 0.0018, 0.5765], ["N", 0.1703, 0.169, 0.5767], ["N", 0.3361, 0.4996, 0.5745], ["N", 0.497, 0.8335, 0.5763], ["N", 0.5051, 0.333, 0.5763], ["N", 0.6647, 0.6688, 0.5765], ["N", 0.8306, 0.9949, 0.5796], ["N", 0.6677, 0.1702, 0.577], ["N", 0.8375, 0.5066, 0.5769], ["N", 0.0006, 0.8369, 0.5762], ["N", 0.0004, 0.3344, 0.5775], ["Ga", 0.1668, 0.6674, 0.5355], ["Ga", 0.3331, 0.9999, 0.5359], ["Ga", 0.1676, 0.1651, 0.5351], ["Ga", 0.3357, 0.5018, 0.5341], ["Ga", 0.5001, 0.8337, 0.5358], ["Ga", 0.5009, 0.3332, 0.5358], ["Ga", 0.6668, 0.6672, 0.5359], ["Ga", 0.8324, 0.9963, 0.5361], ["Ga", 0.6644, 0.1674, 0.5354], ["Ga", 0.8336, 0.5014, 0.5362], ["Ga", 0.9999, 0.8328, 0.5357], ["Ga", 0.0001, 0.3354, 0.5346], ["N", 0.0, 0.5, 0.5219], ["N", 0.1667, 0.8333, 0.5219], ["N", 0.0, 0.0, 0.5219], ["N", 0.1667, 0.3333, 0.5219], ["N", 0.3333, 0.6667, 0.5219], ["N", 0.3333, 0.1667, 0.5219], ["N", 0.5, 0.5, 0.5219], ["N", 0.6667, 0.8333, 0.5219], ["N", 0.5, 0.0, 0.5219], ["N", 0.6667, 0.3333, 0.5219], ["N", 0.8333, 0.6667, 0.5219], ["N", 0.8333, 0.1667, 0.5219], ["Ga", 0.0, 0.5, 0.4808], ["Ga", 0.1667, 0.8333, 0.4808], ["Ga", 0.0, 0.0, 0.4808], ["Ga", 0.1667, 0.3333, 0.4808], ["Ga", 0.3333, 0.6667, 0.4808], ["Ga", 0.3333, 0.1667, 0.4808], ["Ga", 0.5, 0.5, 0.4808], ["Ga", 0.6667, 0.8333, 0.4808], ["Ga", 0.5, 0.0, 0.4808], ["Ga", 0.6667, 0.3333, 0.4808], ["Ga", 0.8333, 0.6667, 0.4808], ["Ga", 0.8333, 0.1667, 0.4808], ["N", 0.1667, 0.6667, 0.4673], ["N", 0.3333, 1.0, 0.4673], ["N", 0.1667, 0.1667, 0.4673], ["N", 0.3333, 0.5, 0.4673], ["N", 0.5, 0.8333, 0.4673], ["N", 0.5, 0.3333, 0.4673], ["N", 0.6667, 0.6667, 0.4673], ["N", 0.8333, 1.0, 0.4673], ["N", 0.6667, 0.1667, 0.4673], ["N", 0.8333, 0.5, 0.4673], ["N", 0.0, 0.8333, 0.4673], ["N", 1.0, 0.3333, 0.4673], ["Ga", 0.1667, 0.6667, 0.4262], ["Ga", 0.3333, 1.0, 0.4262], ["Ga", 0.1667, 0.1667, 0.4262], ["Ga", 0.3333, 0.5, 0.4262], ["Ga", 0.5, 0.8333, 0.4262], ["Ga", 0.5, 0.3333, 0.4262], ["Ga", 0.6667, 0.6667, 0.4262], ["Ga", 0.8333, 1.0, 0.4262], ["Ga", 0.6667, 0.1667, 0.4262], ["Ga", 0.8333, 0.5, 0.4262], ["Ga", 0.0, 0.8333, 0.4262], ["Ga", 1.0, 0.3333, 0.4262], ["N", 0.0, 0.5, 0.4127], ["N", 0.1667, 0.8333, 0.4127], ["N", 0.0, 0.0, 0.4127], ["N", 0.1667, 0.3333, 0.4127], ["N", 0.3333, 0.6667, 0.4127], ["N", 0.3333, 0.1667, 0.4127], ["N", 0.5, 0.5, 0.4127], ["N", 0.6667, 0.8333, 0.4127], ["N", 0.5, 0.0, 0.4127], ["N", 0.6667, 0.3333, 0.4127], ["N", 0.8333, 0.6667, 0.4127], ["N", 0.8333, 0.1667, 0.4127], ["Ga", 0.0, 0.5, 0.3716], ["Ga", 0.1667, 0.8333, 0.3716], ["Ga", 0.0, 0.0, 0.3716], ["Ga", 0.1667, 0.3333, 0.3716], ["Ga", 0.3333, 0.6667, 0.3716], ["Ga", 0.3333, 0.1667, 0.3716], ["Ga", 0.5, 0.5, 0.3716], ["Ga", 0.6667, 0.8333, 0.3716], ["Ga", 0.5, 0.0, 0.3716], ["Ga", 0.6667, 0.3333, 0.3716], ["Ga", 0.8333, 0.6667, 0.3716], ["Ga", 0.8333, 0.1667, 0.3716], ["N", 0.1667, 0.6667, 0.3581], ["N", 0.3333, 1.0, 0.3581], ["N", 0.1667, 0.1667, 0.3581], ["N", 0.3333, 0.5, 0.3581], ["N", 0.5, 0.8333, 0.3581], ["N", 0.5, 0.3333, 0.3581], ["N", 0.6667, 0.6667, 0.3581], ["N", 0.8333, 1.0, 0.3581], ["N", 0.6667, 0.1667, 0.3581], ["N", 0.8333, 0.5, 0.3581], ["N", 0.0, 0.8333, 0.3581], ["N", 1.0, 0.3333, 0.3581], ["H", 0.3333, 1.0, 0.3366], ["H", 0.1667, 0.1667, 0.3366], ["H", 0.3333, 0.5, 0.3366], ["H", 0.5, 0.8333, 0.3366], ["H", 0.6667, 0.6667, 0.3366], ["H", 0.6667, 0.1667, 0.3366], ["H", 0.8333, 0.5, 0.3366], ["H", 0.0, 0.8333, 0.3366], ["H", 1.0, 0.3333, 0.3366], ["Ga", 0.9999, 0.4986, 0.9994], ["Ga", 0.1667, 0.8303, 0.999], ["Ga", 0.9999, 0.9954, 0.9985], ["Ga", 0.1644, 0.3311, 0.0082], ["Ga", 0.3325, 0.662, 0.0012], ["Ga", 0.3327, 0.1712, 0.0002], ["Ga", 0.5062, 0.4976, 0.0002], ["Ga", 0.6654, 0.8294, 0.9992], ["Ga", 0.4981, 0.9985, 0.9985], ["Ga", 0.6625, 0.3304, 0.9994], ["Ga", 0.8361, 0.6691, 0.9998], ["Ga", 0.8316, 0.1628, 0.9983], ["N", 0.1667, 0.6636, 0.0138], ["N", 0.3322, 0.0008, 0.0125], ["N", 0.1623, 0.1627, 0.0142], ["N", 0.3355, 0.4964, 0.0141], ["N", 0.4985, 0.8318, 0.013], ["N", 0.5002, 0.3316, 0.0147], ["N", 0.6682, 0.6667, 0.014], ["N", 0.8342, 0.9979, 0.0124], ["N", 0.6663, 0.1636, 0.0127], ["N", 0.8327, 0.4984, 0.0127], ["N", 0.0036, 0.8344, 0.0137], ["N", 0.9965, 0.3302, 0.0139], ["Ga", 0.1663, 0.6667, 0.0544], ["Ga", 0.3333, 0.9997, 0.0537], ["Ga", 0.1659, 0.1636, 0.0554], ["Ga", 0.3359, 0.5015, 0.0555], ["Ga", 0.5006, 0.8343, 0.0541], ["Ga", 0.5006, 0.3333, 0.0548], ["Ga", 0.6675, 0.6674, 0.0544], ["Ga", 0.8336, 0.9997, 0.0536], ["Ga", 0.6662, 0.1661, 0.0538], ["Ga", 0.8327, 0.4999, 0.0538], ["Ga", 0.0006, 0.8334, 0.0542], ["Ga", 0.9969, 0.3329, 0.0552], ["N", 0.0, 0.5, 0.0681], ["N", 0.1667, 0.8333, 0.0681], ["N", 0.0, 0.0, 0.0681], ["N", 0.1667, 0.3333, 0.0681], ["N", 0.3333, 0.6667, 0.0681], ["N", 0.3333, 0.1667, 0.0681], ["N", 0.5, 0.5, 0.0681], ["N", 0.6667, 0.8333, 0.0681], ["N", 0.5, 0.0, 0.0681], ["N", 0.6667, 0.3333, 0.0681], ["N", 0.8333, 0.6667, 0.0681], ["N", 0.8333, 0.1667, 0.0681], ["Ga", 0.0, 0.5, 0.1092], ["Ga", 0.1667, 0.8333, 0.1092], ["Ga", 0.0, 0.0, 0.1092], ["Ga", 0.1667, 0.3333, 0.1092], ["Ga", 0.3333, 0.6667, 0.1092], ["Ga", 0.3333, 0.1667, 0.1092], ["Ga", 0.5, 0.5, 0.1092], ["Ga", 0.6667, 0.8333, 0.1092], ["Ga", 0.5, 0.0, 0.1092], ["Ga", 0.6667, 0.3333, 0.1092], ["Ga", 0.8333, 0.6667, 0.1092], ["Ga", 0.8333, 0.1667, 0.1092], ["N", 0.1667, 0.6667, 0.1227], ["N", 0.3333, 1.0, 0.1227], ["N", 0.1667, 0.1667, 0.1227], ["N", 0.3333, 0.5, 0.1227], ["N", 0.5, 0.8333, 0.1227], ["N", 0.5, 0.3333, 0.1227], ["N", 0.6667, 0.6667, 0.1227], ["N", 0.8333, 1.0, 0.1227], ["N", 0.6667, 0.1667, 0.1227], ["N", 0.8333, 0.5, 0.1227], ["N", 0.0, 0.8333, 0.1227], ["N", 1.0, 0.3333, 0.1227], ["Ga", 0.1667, 0.6667, 0.1638], ["Ga", 0.3333, 1.0, 0.1638], ["Ga", 0.1667, 0.1667, 0.1638], ["Ga", 0.3333, 0.5, 0.1638], ["Ga", 0.5, 0.8333, 0.1638], ["Ga", 0.5, 0.3333, 0.1638], ["Ga", 0.6667, 0.6667, 0.1638], ["Ga", 0.8333, 1.0, 0.1638], ["Ga", 0.6667, 0.1667, 0.1638], ["Ga", 0.8333, 0.5, 0.1638], ["Ga", 0.0, 0.8333, 0.1638], ["Ga", 1.0, 0.3333, 0.1638], ["N", 0.0, 0.5, 0.1773], ["N", 0.1667, 0.8333, 0.1773], ["N", 0.0, 0.0, 0.1773], ["N", 0.1667, 0.3333, 0.1773], ["N", 0.3333, 0.6667, 0.1773], ["N", 0.3333, 0.1667, 0.1773], ["N", 0.5, 0.5, 0.1773], ["N", 0.6667, 0.8333, 0.1773], ["N", 0.5, 0.0, 0.1773], ["N", 0.6667, 0.3333, 0.1773], ["N", 0.8333, 0.6667, 0.1773], ["N", 0.8333, 0.1667, 0.1773], ["Ga", 0.0, 0.5, 0.2185], ["Ga", 0.1667, 0.8333, 0.2185], ["Ga", 0.0, 0.0, 0.2185], ["Ga", 0.1667, 0.3333, 0.2185], ["Ga", 0.3333, 0.6667, 0.2185], ["Ga", 0.3333, 0.1667, 0.2185], ["Ga", 0.5, 0.5, 0.2185], ["Ga", 0.6667, 0.8333, 0.2185], ["Ga", 0.5, 0.0, 0.2185], ["Ga", 0.6667, 0.3333, 0.2185], ["Ga", 0.8333, 0.6667, 0.2185], ["Ga", 0.8333, 0.1667, 0.2185], ["N", 0.1667, 0.6667, 0.2319], ["N", 0.3333, 1.0, 0.2319], ["N", 0.1667, 0.1667, 0.2319], ["N", 0.3333, 0.5, 0.2319], ["N", 0.5, 0.8333, 0.2319], ["N", 0.5, 0.3333, 0.2319], ["N", 0.6667, 0.6667, 0.2319], ["N", 0.8333, 1.0, 0.2319], ["N", 0.6667, 0.1667, 0.2319], ["N", 0.8333, 0.5, 0.2319], ["N", 0.0, 0.8333, 0.2319], ["N", 1.0, 0.3333, 0.2319], ["H", 0.3333, 1.0, 0.2534], ["H", 0.1667, 0.1667, 0.2534], ["H", 0.3333, 0.5, 0.2534], ["H", 0.5, 0.8333, 0.2534], ["H", 0.6667, 0.6667, 0.2534], ["H", 0.6667, 0.1667, 0.2534], ["H", 0.8333, 0.5, 0.2534], ["H", 0.0, 0.8333, 0.2534], ["H", 1.0, 0.3333, 0.2534], ["O", 0.7025, 0.3793, 0.773], ["Y", 0.8265, 0.1443, 0.7065], ["Y", 0.0212, 0.8254, 0.9316], ["Y", 0.6865, 0.5922, 0.9318], ["Y", 0.2094, 0.6932, 0.6534], ["O", 0.3456, 0.1767, 0.6294], ["O", 0.5438, 0.4973, 0.8016], ["O", 0.8487, 0.6976, 0.9622], ["Y", 0.7568, 0.619, 0.778], ["O", 0.7228, 0.9623, 0.8509], ["O", 0.4118, 0.7725, 0.7672], ["Y", 0.9888, 0.9179, 0.7251], ["O", 0.6194, 0.235, 0.9055], ["O", 0.2075, 0.7159, 0.8264], ["Y", 0.9563, 0.5607, 0.7239], ["Mg", 0.366, 0.5045, 0.943], ["Y", 0.2759, 0.8118, 0.8707], ["O", 0.5566, 0.4578, 0.7402], ["O", 0.4681, 0.2155, 0.6926], ["Y", 0.8224, 0.3403, 0.9371], ["O", 0.2368, 0.3575, 0.9183], ["O", 0.0137, 0.0031, 0.9592], ["O", 0.516, 0.5052, 0.9624], ["O", 0.4993, 0.6301, 0.9118], ["O", 0.3729, 0.1806, 0.8056], ["Y", 0.5181, 0.3428, 0.6539], ["O", 0.1808, 0.0624, 0.701], ["O", 0.3234, 0.6349, 0.9626], ["O", 0.7883, 0.7358, 0.8344], ["O", 0.24, 0.4186, 0.7266], ["O", 0.6873, 0.7821, 0.7837], ["Y", 0.1965, 0.75, 0.779], ["O", 0.3908, 0.704, 0.6783], ["Y", 0.2219, 0.2554, 0.8189], ["O", 0.4806, 0.9893, 0.9595], ["O", 0.4719, 0.4801, 0.6832], ["O", 0.978, 0.6984, 0.7906], ["O", 0.248, 0.469, 0.7987], ["Y", 0.4796, 0.815, 0.9358], ["Y", 0.7519, 0.2563, 0.8018], ["Y", 0.6663, 0.7801, 0.8785], ["O", 0.0496, 0.0474, 0.8309], ["Y", 0.8686, 0.5526, 0.6532], ["Mg", 0.616, 0.5578, 0.8388], ["Mg", 0.4491, 0.6032, 0.6501], ["O", 0.8579, 0.6897, 0.7375], ["O", 0.138, 0.5876, 0.7482], ["O", 0.0988, 0.8424, 0.8729], ["Y", 0.6415, 0.3002, 0.7265], ["O", 0.4394, 0.0113, 0.8638], ["O", 0.6434, 0.3158, 0.9612], ["Y", 0.6648, 0.0997, 0.8755], ["Y", 0.1373, 0.057, 0.8762], ["O", 0.3142, 0.6201, 0.6255], ["O", 0.2282, 0.0396, 0.916], ["Y", 0.5414, 0.9283, 0.6643], ["O", 0.0302, 0.0167, 0.63], ["O", 0.014, 0.1064, 0.9045], ["O", 0.6152, 0.5072, 0.8776], ["O", 0.8705, 0.3346, 0.7283], ["Y", 0.8274, 0.9545, 0.8154], ["Y", 0.4485, 0.1426, 0.9367], ["Mg", 0.503, 0.3342, 0.7782], ["Y", 0.3491, 0.6409, 0.7225], ["O", 0.1546, 0.801, 0.961], ["O", 0.419, 0.187, 0.7476], ["O", 0.1631, 0.1993, 0.7724], ["O", 0.6964, 0.369, 0.6298], ["O", 0.8658, 0.8097, 0.688], ["O", 0.4819, 0.6288, 0.8473], ["Y", 0.983, 0.7329, 0.8354], ["Y", 0.831, 0.8859, 0.65], ["O", 0.3314, 0.2445, 0.8596], ["O", 0.6021, 0.0614, 0.7181], ["O", 0.0138, 0.518, 0.6294], ["O", 0.6188, 0.8016, 0.6322], ["O", 0.724, 0.056, 0.7903], ["Y", 0.4596, 0.6458, 0.8015], ["Y", 0.354, 0.3131, 0.7166], ["O", 0.6588, 0.8359, 0.9609], ["O", 0.1579, 0.8284, 0.6279], ["O", 0.9254, 0.523, 0.8453], ["O", 0.6581, 0.2546, 0.842], ["Mg", 0.4512, 0.1722, 0.8432], ["O", 0.8207, 0.8038, 0.9102], ["Y", 0.833, 0.995, 0.9349], ["O", 0.7444, 0.4686, 0.6933], ["Mg", 0.1715, 0.1626, 0.9368], ["O", 0.2757, 0.7268, 0.9106], ["O", 0.1891, 0.9104, 0.7514], ["O", 0.8303, 0.6967, 0.6289], ["Mg", 0.2567, 0.0878, 0.7725], ["O", 0.008, 0.4827, 0.9613], ["Y", 0.0986, 0.3567, 0.7631], ["Y", 0.641, 0.9118, 0.7544], ["O", 0.8418, 0.1695, 0.9596], ["O", 0.574, 0.7416, 0.7237], ["O", 0.0447, 0.624, 0.6845], ["Y", 0.667, 0.6226, 0.7081], ["O", 0.5032, 0.0042, 0.6283], ["O", 0.3205, 0.9082, 0.677], ["O", 0.1672, 0.3726, 0.8589], ["O", 0.8786, 0.2925, 0.8926], ["Mg", 0.0564, 0.294, 0.8945], ["Y", 0.2058, 0.0054, 0.6548], ["Y", 0.3796, 0.4507, 0.8807], ["O", 0.8522, 0.5433, 0.9158], ["Mg", 0.1654, 0.6435, 0.9452], ["O", 0.7721, 0.0369, 0.6679], ["Y", 0.7647, 0.4239, 0.878], ["Y", 0.0936, 0.4814, 0.8323], ["O", 0.4878, 0.4838, 0.6268], ["Y", 0.3538, 0.0124, 0.7164], ["O", 0.8692, 0.0226, 0.7343], ["O", 0.3249, 0.2029, 0.963], ["O", 0.6456, 0.9385, 0.9056], ["O", 0.9693, 0.3329, 0.8011]]}, "definitions": "The barrier for holes is the channel's valence edge less the insulator's, and that for electrons is the insulator's conduction edge less the channel's. By our own rule, the glass's valence edge passes over one filled level for every 20 anions, which in oxides usually puts it 0.2 to 0.7 eV under the highest, and with nitrogen can put it further. Its conduction edge passes over up to as many empty levels that are spread over fewer than ten atoms.", "run_times": ["r²SCAN and HSE06 on the channel's crystal (4 atoms): 11 s on 16 vCPUs (Intel Xeon).", "melt, quench and vibrations of the glass with PET-MAD, 6 runs (108 atoms): 1,664 to 1,764 s each on 4 vCPUs (AMD EPYC).", "r²SCAN relaxation of the glass in the DFT code, 6 runs (108 atoms): 193 to 602 s each on 16 vCPUs (AMD EPYC, Intel Xeon).", "levels of the glass in the DFT code, once with HSE06 and twice with dielectric-dependent PBE0, 6 runs (108 atoms): 225 to 496 s each on 16 vCPUs (AMD EPYC, Intel Xeon).", "melt and quench of the insulator on the channel with PET-MAD, 10 runs (285 atoms): 675 to 1,600 s each on 16 vCPUs (AMD EPYC, Intel Xeon).", "r²SCAN relaxation of the stack in the DFT code, 10 runs (375 atoms): 264 to 811 s each on 16 vCPUs (AMD EPYC, Intel Xeon)."]}